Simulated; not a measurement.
{"formula": "Ca8IrBi2", "space_group": "C2/m", "property": "plasma frequency and Fermi velocity", "method": {"name": "r²SCAN", "program": "The DFT code and BoltzTraP2 26.3.1", "known_error": "In our tests on 28 metals, its plasma frequencies missed the measured ones by 13% in the median and were mostly too high, most of all in the magnets Fe and FeSn, at 1.7 and 2.6 times the measured."}, "notes": ["BoltzTraP2 interpolated the bands from 1332 irreducible k-points. The sums over the Fermi surface are at 300 K, without spin–orbit coupling. The plasma frequency is Drude's, unscreened. All electrons are taken to have one mean free path λ, which isn't calculated. Correlations that make electrons heavier are left out.", "These are the figures of the magnetic order that is given, and can change much with that order.", "The remaining notes are on the crystal's structure and ground state.", "r²SCAN can give a metal moments that are too large, or that the real one lacks, and can choose the wrong order."], "caution": "The crystal's structure or ground state is in some doubt; see the notes after the results.", "structure": {"cell": {"a": 20.191, "b": 5.187, "c": 7.024, "beta": 106.05}, "sites": [["Ca", "4i", 0.0849, 0, 0.4151], ["Ca", "4i", 0.1404, 0, 0.9679], ["Ca", "4i", 0.2837, 0, 0.6979], ["Ca", "4i", 0.4741, 0, 0.1912], ["Ir", "2a", 0, 0, 0], ["Bi", "4i", 0.3157, 0, 0.2643]], "relaxed_in": "r²SCAN", "starting_structure": "a calculated one from the Alexandria database"}, "values": {"plasma_frequency_eV": 1.62, "rms_fermi_velocity_1e5_m_per_s": 2.88, "resistivity_times_mean_free_path_1e-16_ohm_m2": 59.2, "lowest_plasma_frequency_eV": 1.29, "highest_plasma_frequency_eV": 2.03, "resistivity_times_mean_free_path_along_best_axis_1e-16_ohm_m2": 39.5, "resistivity_times_mean_free_path_along_worst_axis_1e-16_ohm_m2": 86.8, "spin_polarisation_of_current_percent": 30}, "ground_state": {"method": "r²SCAN", "program": "dft", "energy_above_hull_meV_per_atom": 101, "magnetic_order": "ferromagnetic", "kind_of_order_is_decided_in_this_method": false}, "notes_on_the_results": {"notes": ["The plasma frequency is 2.03 eV along b, 1.42 at 2° from c and 1.29 at 2° from the normal to the bc plane, with a root mean square of 1.62.", "The resistivity times λ is 39.5 × 10⁻¹⁶ Ω m² along b, 72.5 at 2° from the normal to the ab plane and 86.8 at 2° from a, with a harmonic mean of 59.2.", "The mean plasma frequency is 1.30 eV for the majority spin and 0.96 eV for the minority spin, which add in squares. In these sums the two spins have 0.31 and 0.08 states per eV and atom, with root-mean-square velocities of 2.59 and 3.87 × 10⁵ m/s. With one relaxation time, the current's spin polarisation is 30%, in favour of the majority spin.", "The remaining notes are on the crystal's structure and ground state.", "The magnetic order is undecided, since a rougher run with opposed spins, which are slight within the atomic spheres, ended near or below parallel spins and wasn't followed up."]}, "run_times": {"this_property": ["r²SCAN single point with band energies, 8 runs (11 atoms, 280 k-points, spin-polarised): from 25 s (bands at 64 k-points) to 2.6 min (bands at 666 k-points) on 16 vCPUs, summing to 9.3 min.", "BoltzTraP2, band interpolation and Boltzmann transport, 4 runs (11 atoms, 10 bands): from 2 s (64 irreducible k-points) to 12 s (1,332 irreducible k-points) on 4 vCPUs (AMD EPYC), summing to 21 s.", "Together these used 2.5 vCPU-hours."]}}